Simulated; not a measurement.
{"formula": "CuP4S3I", "space_group": "Cmce", "property": "Bader charges", "method": {"name": "r²SCAN+rVV10, with Bader's analysis of the density", "program": "our DFT code", "known_error": "In our tests on over 100 crystals, our DFT code's and VASP's mean charges of an element differed by 0.01 e in the median, and by about 0.3 e at most, in perchlorates, where our DFT code's match a calculation with all the electrons."}, "notes": ["Sites are numbered by element in the order of the structure's list, and are given only where an element's atoms differ by 0.05 e or more.", "A Bader charge is not an oxidation state: in a salt it's usually smaller, and in an alloy it also counts how the atoms share the space.", "Our own script averages the atoms' charges, and gives any maximum of the density on a bond between two like atoms of a non-metal or metalloid to those atoms.", "The values leave out spin–orbit coupling.", "The remaining notes are on the crystal's structure and ground state.", "r²SCAN binds monovalent Cu in halides too weakly against divalent Cu and the metal, by 0.3 to 0.5 eV for each Cu atom in our tests against measurement. So it makes the real CuCl, CuBr and CuI unstable, and halides with less Cu too stable.", "r²SCAN+rVV10 puts Cu's and Ag's filled d levels too high, so such a compound's gap is typically 0.6 to 1.1 eV too narrow, and can close."], "values": {"mean_charges_e": {"Cu": 0.38, "P": 0.47, "S": -0.62, "I": -0.41}, "charges_of_unlike_sites_e": {"P1": 0.38, "P2": 0.92, "P3": 0.3}, "mean_basin_volumes_Å3": {"Cu": 14.7, "P": 19.6, "S": 28.0, "I": 40.3}}, "structure": {"cell": {"a": 7.797, "b": 21.595, "c": 10.322}, "sites": [["Cu", "8d", 0.1979, 0, 0], ["P", "8f", 0, 0.1228, 0.2811], ["P", "8f", 0, 0.2211, 0.5296], ["P", "16g", 0.1431, 0.0835, 0.4544], ["S", "8f", 0, 0.2179, 0.3241], ["S", "16g", 0.2072, 0.1605, 0.5673], ["I", "8f", 0, 0.0347, 0.8092]], "relaxed_in": "r²SCAN+rVV10", "starting_structure": "a calculated one from the Materials Project"}, "ground_state": {"method": "r²SCAN+rVV10", "program": "our DFT code", "energy_above_hull_meV_per_atom": 12, "magnetic_order": "none"}, "run_times": {"this_property": ["Our DFT code, r²SCAN+rVV10 single point with Bader charges (36 atoms, 48 k-points): 40 s on 16 vCPUs (AMD EPYC)."]}}